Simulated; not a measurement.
{"formula": "SrUVO6", "space_group": "P312", "property": "effective masses", "method": {"name": "r²SCAN+U without spin–orbit coupling or phonons, as the bare bands' conductivity masses, averaged over each edge's carriers at 300 K", "program": "The DFT code and BoltzTraP2 26.3.1"}, "notes": ["A carrier's mass is the harmonic mean over directions.", "The distance to the next band is the least at one k-point, among the states within 0.1 eV of the edge.", "A density-of-states mass is that of one band with both spins which would hold as many carriers.", "The moments are held in their order, which a real crystal may have lost at 300 K. Another order, even of nearly the same energy, can halve or double a heavy mass.", "These masses can depend strongly on the U, and with the same U two codes differed by a quarter in one of our tests. Real carriers in such a crystal may hop as small polarons, which are left out.", "In reality an actinide's 5f bands are much changed by spin–orbit coupling and by correlation, which are left out, so the figures for any edge that is made of them are only a rough guide.", "Coordinates of k are in the reciprocal axes of the conventional cell.", "The remaining notes are on the crystal's structure and ground state.", "r²SCAN+U can choose the wrong magnetic order, or give one to a crystal that really has none.", "A U can give moments to a compound with one d electron that really has none, as it does the metal SrVO₃, and VO₂, whose ions really pair."], "caution": "Some of these results are doubtful; see the notes after them.", "values": {"electron_mass_mₑ": 4.6, "electron_masses_by_direction_mₑ": {"in the ab plane": 3.5, "along c": 10}, "electron_density_of_states_mass_mₑ": 4.7, "effective_density_of_conduction_states_at_300_K_per_cm3": 2.5e+20, "conduction_bottom_at": "near k = (0.65, −0.31, 0.31)", "distance_to_the_next_conduction_band_of_its_spin_eV": 0.0, "distance_to_the_conduction_bottom_of_the_other_spin_eV": 0.25, "hole_mass_mₑ": 11, "hole_masses_by_direction_mₑ": {"in the ab plane": 22, "along c": 5.7}, "hole_density_of_states_mass_mₑ": 8.2, "effective_density_of_valence_states_at_300_K_per_cm3": 5.9e+20, "valence_top_at": "near k = (0.33, 0.33, 0.46)", "distance_to_the_next_valence_band_of_its_spin_eV": 1.34, "distance_to_the_valence_top_of_the_other_spin_eV": 1.44}, "structure": {"cell": {"a": 5.399, "c": 5.249}, "sites": [["Sr", "1a", 0, 0, 0], ["U", "1d", "1/3", "2/3", 0.5], ["V", "1f", "2/3", "1/3", 0.5], ["O", "6l", 0.3822, 0.0188, 0.2977]], "relaxed_in": "r²SCAN+U (U = 1 eV on uranium and 1 eV on V)", "starting_structure": "a calculated one from the Alexandria database"}, "ground_state": {"method": "r²SCAN+U", "program": "dft", "energy_above_hull_meV_per_atom": 109, "magnetic_order": "ferromagnetic", "kind_of_order_is_decided_in_this_method": false}, "notes_on_the_results": {"notes": ["The gap of these bands, 1.07 eV, is well under HSE06's, 2.55, but HSE06 can overstate the gaps of such compounds, so either may be the nearer.", "The remaining notes are on the crystal's structure and ground state.", "The magnetic order is undecided, since the lowest states are too close to rank with confidence.", "The gap depends on the order: in r²SCAN+U and on the same k-points, another state, with opposed spins and no net moment, has a gap that is 0.10 eV wider."], "on_the_method": {"known_error": "We have no test on magnets or on bands as narrow as its electrons' and holes', whose masses depend strongly on the functional and the U, and whose real carriers often hop as small polarons."}}, "run_times": {"this_property": ["r²SCAN+U single point with band energies, 4 runs (9 atoms, 392 k-points, spin-polarised): from 29 s (bands at 65 k-points) to 56 s (bands at 320 k-points) on 16 vCPUs (Intel Xeon), summing to 2.6 min.", "r²SCAN+U single point with band energies (9 atoms, 392 k-points, bands at 2 k-points, spin-polarised): 79 s on 4 vCPUs (Intel Xeon).", "BoltzTraP2, band interpolation and Boltzmann transport (9 atoms, 5 bands, 245 irreducible k-points): 8 s on 4 vCPUs (AMD EPYC).", "Together these used 48 vCPU-minutes."]}}